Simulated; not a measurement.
{"formula": "YPt2GaGe", "space_group": "P4/nmm", "property": "orbital make-up of the electronic states", "method": {"name": "r²SCAN, with Löwdin's projections of the states", "program": "our DFT code", "known_error": "In our tests on 61 crystals, our DFT code and VASP agreed within 0.05 eV on a centre and 1 point on a share nine times in ten, but another choice of orbitals often changes a share by 10 to 60% of itself, and typically moves a centre by 0.1 eV, or by 0.3 for an early metal's d and 0.7 for a metal's p."}, "notes": ["Our DFT code projects the states on free atoms' orbitals, made orthogonal by Löwdin's method, and our own script averages over energy, so counts and shares are approximate.", "A shell's centre is the mean energy of the middle 80% of its filled states, over all its element's atoms, and its marks are the means around their 10% and 90% points. Its count includes its share of the bonds, so a formally empty shell has one too.", "Energies are from the Fermi level, and states are counted down to −12 eV, or −17 for Y 4d, Ga 4s, Ga 4p, Ge 4s and Ge 4p. A shell may have gaps between its marks, so its centre is a mean and needn't be a level. Weight in a distant band can pull a mark far out, and the centre too.", "Densities of states are of both spins, and are converged to about 5%, except beside narrow peaks and in dips. Those at the Fermi level are averaged over about 0.1 eV, so beside a steep edge they take in its tail.", "The rest of the states lies in shells that aren't named, such as most elements' outer s, or in no orbital, as between the atoms. Most metals' empty p shells aren't projected on, so their neighbours' counts and shares take in part of that weight.", "The d shell of Y is wide enough to take in part of the neighbours' states, so its weight in the filled states and at the Fermi level can be too high.", "These states are calculated without spin–orbit coupling, which would split Pt 5d."], "structure": {"origin_choice": 2, "cell": {"a": 4.186, "c": 10.444}, "sites": [["Y", "2c", 0.25, 0.25, 0.253], ["Pt", "2a", 0.75, 0.25, 0], ["Pt", "2c", 0.25, 0.25, 0.6364], ["Ga", "2b", 0.75, 0.25, 0.5], ["Ge", "2c", 0.25, 0.25, 0.8654]], "relaxed_in": "r²SCAN", "starting_structure": "a calculated one from the Open Quantum Materials Database"}, "values": {"filled_shells": {"Y 4d": {"electrons_per_atom": 2.0, "centre_eV": -2.74, "lower_mark_eV": -7.7, "upper_mark_eV": -0.3}, "Pt 5d": {"electrons_per_atom": 9.0, "centre_eV": -3.96, "lower_mark_eV": -5.9, "upper_mark_eV": -2.1}, "Ga 4s": {"electrons_per_atom": 1.1, "centre_eV": -7.07, "lower_mark_eV": -9.7, "upper_mark_eV": -2.0}, "Ga 4p": {"electrons_per_atom": 2.3, "centre_eV": -3.56, "lower_mark_eV": -7.9, "upper_mark_eV": -0.4}, "Ge 4s": {"electrons_per_atom": 1.4, "centre_eV": -9.77, "lower_mark_eV": -11.2, "upper_mark_eV": -3.2}, "Ge 4p": {"electrons_per_atom": 2.9, "centre_eV": -4.27, "lower_mark_eV": -6.6, "upper_mark_eV": -0.8}}, "states_at_the_fermi_level_per_eV_per_atom": 0.5, "mean_states_per_eV_per_atom_in_ranges_from_the_fermi_level": {"−1.5 to 0 eV": 0.48, "−0.3 to 0 eV": 0.6, "0 to 0.3 eV": 0.47, "0 to 1.5 eV": 0.37}, "shares_at_the_fermi_level_percent": {"Pt 5d": 34, "Y 4d": 27, "Ge 4p": 17, "Ga 4p": 12, "Ge 4s": 1, "Ga 4s": 1, "the rest": 7}, "states_at_the_fermi_level_per_eV_per_atom_of_its_element": {"Y 4d": 0.67, "Pt 5d": 0.43, "Ga 4s": 0.026, "Ga 4p": 0.31, "Ge 4s": 0.033, "Ge 4p": 0.42}}, "ground_state": {"method": "r²SCAN", "program": "our DFT code", "energy_above_hull_meV_per_atom": 16, "magnetic_order": "none"}, "notes_on_the_results": {"notes": ["Within 1.5 eV of the Fermi level the density of states, per eV and atom and averaged over about 0.1 eV, is highest (0.64) at −0.15 eV. It stays above half of that from −1.68 to +0.93 eV, which reaches beyond those 1.5 eV. Within 1.5 eV of the Fermi level it is lowest (0.26) at +1.10 eV."]}, "run_times": {"this_property": ["Our DFT code, r²SCAN single point with density of states (10 atoms, 324 k-points, 1,792-point k-mesh for the density of states): 23 s on 16 vCPUs (AMD EPYC)."]}}